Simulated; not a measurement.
{"material": "amorphous SiO₂/largely crystalline HfO₂ with an oxide layer of 75% Nb and 25% Al", "family": "dipole layers between amorphous silica and largely crystalline hafnia", "design": {"dopant": "Nb", "codopant": "Al", "share": 25}, "added_cations_1e14_per_cm2": {"Al": 1.81, "Nb": 5.44}, "method": "Learned potentials made this structure. NEP89 quenched the two films, and PET-MAD relaxed them, and then, with every mass set to 25 u, melted the middle of the stack at 5000 K, held it at 3200 K for 4.5 ps, cooled it to 1400 K in 9 ps and then to 100 K, and relaxed it. r²SCAN at 500 eV (PAW, Γ point, dipole correction) then relaxed it for up to 12 steps, towards 0.12 eV/Å. Atoms tagged 0 stayed where the potentials put them, and those tagged 2 moved as one body. The undoped stacks' and crystalline oxides' values were calculated beforehand in the DFT code, with the same PAW files. A threshold shift is the vacuum step of a blank, which is the same stack with a layer of HfO₂, less this stack's.", "check_against_measurements": "This method missed its check: for six elements, differences between mean shifts were 0.32 V off, where 0.25 was allowed and predicting no change gives 0.44. That supports a large change's direction, and not its size. The other quantities are unchecked. Measured with Al alone, in other stacks: +40 mV for each 10¹⁴/cm² (Suarez-Segovia et al., IEEE Electron Device Letters), and +0.12 V for 0.56 nm of its oxide (Zheng et al., IEEE Transactions on Electron Devices, 2022). No measured shift was compared for Nb.", "limits": "There is no silicon channel, gate metal or fixed charge, and the layer was put at the interface by hand. The potentials have no explicit long-range electrostatics. PET-MAD's energies favour large dipoles more than r²SCAN's do, so it probably exaggerates differences between layers. The slab's free faces can set its gap. The melt's height is fixed by an assumed volume for each oxide, which the added thickness mostly repeats.", "note": "This is one small glass. Its step scatters from glass to glass by 0.6 to 1.2 V, depending on the layer, so only the mean of many is a prediction. A state's shares are as the DFT code divides it among the atoms, and another division would give other shares.", "zero_of_the_shifts": "The blank only adds HfO₂ to HfO₂, which should shift nothing, yet its vacuum step lies 0.26 ± 0.05 V from that of the stack with no layer, for an unknown cause. So the zero of these shifts is unsure by about that much, and those from the blank were mostly more negative than the measured ones. This layer's mean shift is negative from the blank and positive from the stack with no layer, so the calculation doesn't show which way it moves a threshold.", "threshold_shift_of_all_cells_V": {"mean": -0.023, "standard_error": 0.067, "cells": 127, "mean_from_the_stack_with_no_layer": 0.238}, "r2SCAN": {"vacuum_step_hafnia_less_silica_eV": -2.483, "slab_gap_eV": 3.374, "highest_filled_state_shares": {"O": 0.95, "Si": 0.02, "Hf": 0.01, "Al": 0.0, "Nb": 0.01}, "lowest_empty_state_shares": {"O": 0.32, "Si": 0.0, "Hf": 0.06, "Al": 0.0, "Nb": 0.62}, "threshold_shift_V": 0.983, "largest_force_left_eV_per_angstrom": 0.107, "dopants": {"Al": {"effective_coordination_number": 3.89, "oxygen_bond_angstrom": 1.75, "share_of_its_oxygens_on_Si": 0.62, "share_of_its_oxygens_on_Hf": 0.25}, "Nb": {"effective_coordination_number": 4.45, "oxygen_bond_angstrom": 1.919, "share_of_its_oxygens_on_Si": 0.27, "share_of_its_oxygens_on_Hf": 0.58}}, "Si_O_Si_bridges": 42, "oxygens_on_one_Si": 12, "O_O_bonds": 0}, "structure_from_the_learned_potentials": {"cell_angstrom": [10.5, 10.5, 30.0], "elements": "O Si O O O O Si O O O Si O O O Si O O Si O Si O Si O O O Si O Si Si O Si Si O O O O Si O O O O O Si O O O O O Si Si Si Si O O O O O O O O Si O O Si Si Si O O Si O Si O O Hf O Hf Hf Hf Hf O Hf O Hf Hf O O Hf O Hf O Hf O Hf O O Hf O O O Hf O Hf O O O O O O O O O O Hf O O O O O O O O O O O Hf Hf Hf O Hf O O Hf O O O O Hf O Hf O Hf O O O O Al Nb O Nb O Nb O O Al O O O O O O Nb O Nb O O Nb O O O O", "tags": "01010000100110100100010101110100001000111101111011010101101111101001001111221122122112121211222211111221222112212122211112221221111212111222212111111111111111111111111111", "positions_angstrom": [[2.121, 7.28, 5.475], [6.509, 8.559, 10.181], [10.264, 1.556, 8.21], [9.664, 2.982, 14.592], [2.691, 8.242, 7.965], [8.355, 8.876, 7.03], [4.831, 10.38, 6.359], [0.05, 10.174, 6.249], [2.692, 9.937, 18.933], [6.27, 8.581, 8.598], [0.687, 0.964, 6.986], [2.941, 8.712, 10.886], [1.426, 2.458, 10.141], [10.127, 7.461, 5.846], [1.927, 7.617, 11.453], [0.096, 8.623, 8.262], [5.405, 4.219, 6.625], [6.038, 5.551, 10.291], [1.073, 3.748, 7.815], [0.381, 2.865, 8.969], [3.674, 9.359, 5.78], [8.496, 3.648, 10.879], [3.021, 3.514, 5.952], [1.676, 2.755, 15.368], [0.8, 4.905, 5.491], [8.526, 3.944, 13.918], [7.546, 8.384, 13.378], [4.209, 2.752, 12.939], [0.868, 6.426, 6.059], [8.774, 4.343, 12.36], [1.425, 3.586, 6.24], [3.498, 0.993, 8.582], [4.831, 1.484, 5.885], [4.603, 10.494, 7.951], [7.858, 9.239, 10.781], [6.742, 6.724, 6.868], [9.913, 8.779, 6.8], [4.023, 2.496, 8.184], [3.499, 0.603, 10.143], [3.578, 4.193, 13.296], [0.88, 4.932, 17.119], [7.244, 4.49, 10.267], [6.857, 8.356, 7.112], [4.897, 5.347, 11.408], [2.695, 6.493, 12.313], [9.694, 3.675, 9.771], [6.623, 7.019, 10.611], [1.055, 6.288, 7.678], [3.997, 5.632, 12.706], [7.929, 9.628, 12.344], [1.317, 7.613, 8.568], [0.466, 9.843, 12.849], [0.813, 2.128, 5.837], [0.797, 8.334, 12.339], [2.126, 0.716, 7.729], [3.058, 2.025, 12.149], [8.501, 5.313, 14.779], [6.137, 9.443, 6.116], [0.842, 3.034, 12.707], [1.297, 7.051, 10.077], [3.888, 9.948, 11.236], [8.117, 2.139, 11.266], [4.838, 6.282, 13.942], [5.452, 5.758, 7.238], [0.688, 3.462, 14.258], [3.242, 7.932, 6.447], [4.287, 6.706, 6.632], [5.367, 9.413, 10.916], [4.372, 2.923, 6.64], [5.309, 5.519, 8.845], [1.546, 1.994, 11.69], [9.391, 10.096, 12.718], [0.784, 2.044, 20.657], [7.866, 5.899, 19.226], [2.572, 3.389, 22.504], [4.322, 4.804, 22.99], [4.425, 5.996, 19.13], [7.783, 0.621, 18.93], [4.322, 10.051, 23.003], [6.076, 5.916, 22.709], [6.055, 8.604, 20.34], [9.571, 3.386, 22.508], [0.822, 4.801, 22.99], [2.759, 8.613, 20.438], [2.83, 4.436, 18.726], [2.572, 0.664, 22.707], [9.388, 8.571, 20.442], [4.321, 8.677, 24.475], [0.75, 0.406, 18.865], [7.818, 3.428, 24.462], [4.106, 0.706, 18.286], [7.827, 4.544, 20.885], [9.573, 2.135, 24.092], [2.571, 8.638, 22.52], [4.318, 3.432, 24.46], [0.823, 10.049, 23.003], [3.509, 0.049, 16.361], [9.59, 4.304, 19.137], [0.8, 9.54, 20.704], [0.878, 5.596, 19.042], [7.771, 7.361, 20.686], [7.824, 4.801, 22.993], [0.822, 6.236, 24.52], [5.896, 10.153, 18.792], [4.322, 0.992, 24.52], [6.069, 3.391, 22.506], [6.07, 8.639, 22.52], [1.038, 4.564, 20.79], [8.8, 5.955, 17.392], [0.823, 0.991, 24.521], [0.825, 3.43, 24.46], [9.263, 9.714, 18.825], [2.572, 7.382, 24.099], [4.282, 4.515, 20.857], [7.828, 6.235, 24.523], [9.572, 0.658, 22.712], [6.074, 0.664, 22.709], [9.977, 6.896, 19.569], [6.81, 7.398, 15.966], [3.53, 4.718, 15.931], [4.457, 2.06, 19.92], [9.573, 5.914, 22.705], [9.57, 8.635, 22.518], [4.322, 6.237, 24.519], [6.021, 3.326, 20.42], [7.821, 10.049, 23.005], [6.072, 2.139, 24.09], [0.626, 10.316, 17.091], [2.602, 3.092, 20.315], [7.719, 9.906, 20.837], [2.332, 6.964, 19.318], [2.573, 2.14, 24.089], [4.57, 1.984, 14.375], [2.571, 5.916, 22.704], [6.214, 7.143, 18.871], [4.419, 7.338, 20.613], [6.1, 2.474, 15.929], [7.822, 0.99, 24.525], [9.574, 7.382, 24.099], [0.822, 8.677, 24.475], [6.074, 7.384, 24.101], [4.36, 9.798, 20.94], [7.817, 8.676, 24.476], [6.1, 4.659, 18.957], [8.646, 9.642, 15.722], [6.948, 1.922, 12.516], [7.036, 9.025, 15.066], [1.082, 0.461, 11.852], [2.635, 3.532, 16.824], [9.605, 1.703, 18.894], [5.321, 6.142, 15.767], [4.332, 2.447, 17.059], [7.227, 2.916, 14.078], [10.447, 9.448, 15.775], [7.049, 1.872, 17.53], [6.124, 4.514, 16.063], [7.695, 2.069, 20.392], [6.894, 0.236, 12.919], [10.478, 7.634, 15.824], [5.498, 2.682, 12.026], [9.564, 2.979, 20.376], [0.865, 9.976, 14.388], [9.994, 5.884, 15.918], [2.211, 1.935, 18.5], [3.753, 10.226, 12.844], [4.302, 10.434, 14.713], [0.664, 5.056, 14.527], [4.301, 6.673, 17.207], [5.003, 8.752, 14.787], [6.122, 0.333, 15.509]]}, "structure_after_r2SCAN": {"cell_angstrom": [10.5, 10.5, 30.0], "elements": "O Si O O O O Si O O O Si O O O Si O O Si O Si O Si O O O Si O Si Si O Si Si O O O O Si O O O O O Si O O O O O Si Si Si Si O O O O O O O O Si O O Si Si Si O O Si O Si O O Hf O Hf Hf Hf Hf O Hf O Hf Hf O O Hf O Hf O Hf O Hf O O Hf O O O Hf O Hf O O O O O O O O O O Hf O O O O O O O O O O O Hf Hf Hf O Hf O O Hf O O O O Hf O Hf O Hf O O O O Al Nb O Nb O Nb O O Al O O O O O O Nb O Nb O O Nb O O O O", "tags": "01010000100110100100010101110100001000111101111011010101101111101001001111221122122112121211222211111221222112212122211112221221111212111222212111111111111111111111111111", "positions_angstrom": [[2.121, 7.28, 5.475], [6.554, 8.588, 10.166], [10.264, 1.556, 8.21], [9.744, 3.164, 14.555], [2.691, 8.242, 7.965], [8.355, 8.876, 7.03], [4.831, 10.38, 6.359], [0.05, 10.174, 6.249], [2.83, 10.275, 18.829], [6.27, 8.581, 8.598], [0.687, 0.964, 6.986], [3.001, 8.715, 10.958], [1.461, 2.494, 10.106], [10.127, 7.461, 5.846], [1.921, 7.656, 11.46], [0.096, 8.623, 8.262], [5.405, 4.219, 6.625], [6.072, 5.607, 10.262], [1.073, 3.748, 7.815], [0.381, 2.865, 8.969], [3.674, 9.359, 5.78], [8.554, 3.739, 10.832], [3.021, 3.514, 5.952], [1.777, 2.947, 15.306], [0.8, 4.905, 5.491], [8.625, 4.114, 13.829], [7.74, 8.519, 13.316], [4.32, 2.873, 12.853], [0.868, 6.426, 6.059], [8.892, 4.477, 12.274], [1.425, 3.586, 6.24], [3.498, 0.993, 8.582], [4.831, 1.484, 5.885], [4.603, 10.494, 7.951], [7.902, 9.325, 10.702], [6.742, 6.724, 6.868], [9.913, 8.779, 6.8], [4.023, 2.496, 8.184], [3.529, 0.61, 10.145], [3.715, 4.298, 13.289], [1.003, 5.161, 16.987], [7.268, 4.536, 10.247], [6.857, 8.356, 7.112], [4.902, 5.46, 11.357], [2.644, 6.499, 12.314], [9.728, 3.74, 9.72], [6.71, 7.051, 10.594], [1.055, 6.288, 7.678], [4.019, 5.746, 12.657], [8.028, 9.751, 12.247], [1.317, 7.613, 8.568], [0.528, 9.956, 12.766], [0.813, 2.128, 5.837], [0.799, 8.416, 12.324], [2.126, 0.716, 7.729], [3.155, 2.162, 12.076], [8.604, 5.503, 14.659], [6.137, 9.443, 6.116], [0.908, 3.064, 12.667], [1.298, 7.094, 10.087], [3.942, 9.97, 11.235], [8.223, 2.231, 11.258], [4.865, 6.519, 13.813], [5.452, 5.758, 7.238], [0.774, 3.593, 14.183], [3.242, 7.932, 6.447], [4.287, 6.706, 6.632], [5.42, 9.422, 10.938], [4.372, 2.923, 6.64], [5.309, 5.519, 8.845], [1.642, 2.054, 11.643], [9.477, 10.303, 12.559], [0.92, 2.376, 20.535], [8.0, 6.216, 19.075], [2.716, 3.711, 22.354], [4.466, 5.125, 22.84], [4.561, 6.313, 18.988], [7.933, 0.924, 18.794], [4.466, 10.372, 22.853], [6.22, 6.237, 22.56], [6.198, 8.919, 20.191], [9.715, 3.708, 22.358], [0.966, 5.123, 22.84], [2.897, 8.929, 20.296], [2.962, 4.751, 18.595], [2.716, 0.985, 22.557], [9.534, 8.88, 20.289], [4.465, 8.999, 24.325], [0.887, 0.69, 18.708], [7.962, 3.75, 24.312], [4.263, 1.004, 18.17], [7.966, 4.867, 20.735], [9.717, 2.457, 23.942], [2.715, 8.959, 22.37], [4.462, 3.753, 24.311], [0.967, 10.371, 22.853], [3.657, 0.265, 16.311], [9.75, 4.595, 19.004], [0.933, 9.865, 20.565], [1.018, 5.916, 18.88], [7.917, 7.684, 20.533], [7.968, 5.123, 22.843], [0.966, 6.557, 24.371], [6.044, 10.448, 18.676], [4.466, 1.314, 24.37], [6.213, 3.713, 22.356], [6.214, 8.96, 22.37], [1.186, 4.906, 20.645], [8.962, 6.2, 17.266], [0.967, 1.313, 24.372], [0.969, 3.752, 24.31], [9.394, 10.006, 18.671], [2.716, 7.704, 23.949], [4.43, 4.846, 20.714], [7.972, 6.557, 24.373], [9.716, 0.98, 22.562], [6.218, 0.986, 22.559], [10.12, 7.205, 19.427], [6.977, 7.566, 15.838], [3.634, 4.988, 15.829], [4.59, 2.393, 19.79], [9.717, 6.235, 22.555], [9.714, 8.957, 22.368], [4.466, 6.558, 24.369], [6.157, 3.648, 20.267], [7.965, 10.371, 22.855], [6.216, 2.461, 23.94], [0.793, 10.511, 16.976], [2.735, 3.414, 20.175], [7.876, 10.23, 20.696], [2.467, 7.282, 19.177], [2.717, 2.462, 23.939], [4.7, 2.12, 14.288], [2.715, 6.237, 22.555], [6.351, 7.455, 18.732], [4.557, 7.67, 20.461], [6.186, 2.724, 15.805], [7.966, 1.312, 24.375], [9.718, 7.703, 23.949], [0.966, 8.998, 24.325], [6.218, 7.706, 23.951], [4.5, 10.122, 20.797], [7.961, 8.997, 24.326], [6.24, 4.967, 18.8], [8.781, 9.832, 15.674], [7.034, 2.029, 12.475], [7.189, 9.227, 14.973], [1.246, 0.503, 11.775], [2.731, 3.804, 16.717], [9.75, 1.996, 18.751], [5.426, 6.411, 15.617], [4.446, 2.714, 16.942], [7.326, 3.085, 13.98], [10.566, 9.62, 15.697], [7.148, 2.159, 17.409], [6.204, 4.762, 15.887], [7.828, 2.391, 20.24], [6.981, 0.332, 12.878], [10.642, 7.82, 15.692], [5.599, 2.776, 11.934], [9.7, 3.287, 20.238], [0.922, 10.159, 14.293], [10.11, 6.083, 15.763], [2.33, 2.257, 18.367], [3.848, 10.346, 12.828], [4.443, 10.585, 14.665], [0.76, 5.198, 14.391], [4.429, 6.95, 17.075], [5.152, 8.899, 14.767], [6.262, 0.525, 15.421]]}, "run_times": ["melt and quench of 2 cells with the learned potential PET-MAD, 64 runs (170 atoms): 2,141 to 6,332 s each on 4 vCPUs (AMD EPYC, Intel Xeon).", "r²SCAN relaxation, 128 runs (170 atoms): 119 to 1,205 s each on 16 vCPUs (AMD EPYC, Intel Xeon).", "HSE06 single point, 4 runs (170 atoms): 407 to 812 s each on 16 vCPUs (AMD EPYC)."]}